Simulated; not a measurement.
{"step": "acac* + HCOOH* → Hacac* + HCOO*", "abbreviations": {"Hacac": "acetylacetone (enol), C5H8O2", "acac": "acetylacetonate, C5H7O2"}, "face": "Ir(211)", "about": "Part of a network of reactions for the thermal atomic layer deposition of Ir on itself. The slab was cut from the crystal at rev-vdW-DF2's lattice (a = 3.859 Å), and is 8.5 Å thick, with its lowest 50% of atoms held. It has (111) terraces three atoms wide, between (100) steps. In rev-vdW-DF2's tests of this slab with Cl, CO and an adatom, a finer k-mesh than the energies' moved an energy of adsorption by up to 0.008 eV (0.4%), a wider cell (where the site was the same) by 0.009 eV (0.5%), and more held layers by 0.02 eV (1.2%), where the percentages are of those energies' mean size.", "method": "Plane-wave PAW DFT in our DFT code. rev-vdW-DF2 made the structures and vibrations, from starts that learned potentials proposed, and r²SCAN+rVV10, optB88-vdW and RPBE are single points on those structures. optB88-vdW is close kin to rev-vdW-DF2, so their agreement shows little, and RPBE has no dispersion, so it binds large fragments too weakly. A star marks what is adsorbed. Each fragment is alone in its cell on a clean face, where a film that grows is crowded and rough. Energies are electronic, with no zero-point energy unless they say so. The slab is Ir120, with its lowest 60 atoms held, in a cell of 1.82 nm² by 27.5 Å, with a dipole correction. Its k-mesh is 2×2 shifted for structures and 2×2 shifted for energies, which are extrapolated from a Gaussian smearing of 0.2 eV. Each energy had a search for lower electronic states. rev-vdW-DF2's also tested for a magnet, and the other methods have spin only where it found one. Wavenumbers are with the slab held still, so by the reduced mass the stretch of a bond to one of its atoms is too low, by up to about half where that atom is much the lighter. Reactants and products are each at their lowest found, and apart, from runs that aren't among those timed here. Atoms count as bonded within 1.22 times the sum of their covalent radii plus 0.1 Å, and hollows of different stacking aren't told apart.", "search": "The learned potential PET-MAD began 18 scans and 40 guesses with the bonds half made, and refined the lowest, which it also tried at 24 other places. Another learned potential climbed from 32 copies of the lowest tops. DFT tried 1 of the lowest paths, and a lower one may exist. Moves between sites and conformers are taken to be faster than the step. One calculator jumped between all these structures, which is the likely cause of any warning on its trajectory's energy.", "known_errors": ["Against 15 barriers of small molecules on Ru, Rh, Ir and NiAl, derived from measurements (three are those of functionals that match molecular beams, one of them RPBE), the mean absolute error was 0.41 eV (46% of the mean size) in rev-vdW-DF2, 0.50 (55%) in r²SCAN+rVV10, 0.35 (39%) in optB88-vdW and 0.16 (18%) in RPBE. On average rev-vdW-DF2 put the 7 from the gas 0.56 eV (77%) too low, the 5 splittings on the surface 0.29 eV (31%) too low and the 3 recombinations 0.28 eV (22%) too high. In rev-vdW-DF2, 29 differences between them of over 0.2 eV (0.87 on average) were 58% off, and 86% had the right sign. So rev-vdW-DF2 missed our pass mark (0.2 eV and 25%, with differences under 50% off and 85% right in sign). RPBE met it. Trends between faces are barely tested. No measured case had a halogen, a precursor or a large ligand, or was on Mo or a silicide.", "A random 162 steps were searched again on PET-MAD alone, about three times as hard and from another seed. In rev-vdW-DF2 its top was over 0.1 eV lower (about 14% of a typical barrier) in 24, and that much higher in 11. Only 10 of the lower ones were converged saddles that lead to the products, and those were at most 0.5 eV lower.", "As a test of the program alone, VASP made r²SCAN+rVV10 single points on the same structures for 1099 steps of smaller fragments without spin. Its barriers differed from our DFT code's by a mean 0.004 eV (0.6% of their mean size), and by at most 0.03."], "outcome": "The top is a saddle that was converged on DFT's forces, with a negative curvature along its mode. DFT relaxations from its two sides gave the structures before and after it. Those could stop at 0.05 eV/Å, so either may be a shelf and no true minimum. The saddle's mode hardly changes the reacting O–H or O–H distance, so it's mainly another motion, such as a turn, a slide or an approach to the slab.", "top_above_the_reactants_eV": {"rev-vdW-DF2": 0.37, "r²SCAN+rVV10": 0.35, "optB88-vdW": 0.31, "RPBE": 0.43, "range": "0.12 eV, 33% of their mean size (0.06 eV without RPBE)"}, "reaction_energy_eV": {"rev-vdW-DF2": -0.61, "r²SCAN+rVV10": -0.7, "optB88-vdW": -0.6, "RPBE": -0.46, "range": "0.24 eV, 41% of their mean size (0.10 eV without RPBE)", "signs": "agree"}, "rates": {"about": "By transition-state theory, at kT/h over the highest in free energy of the top and the two sides, with no tunnelling, diffusion or count of equivalent paths. Where two fragments meet, a constant is per site, and is to be multiplied by both coverages. The adsorbate's atoms vibrate harmonically on a rigid slab, with imaginary modes and those under 50 cm⁻¹ raised to that, which understates the entropy of what is loosely bound.", "°C": [200, 300, 400], "forward": {"rev-vdW-DF2_zero_point_change_to_the_top_eV": 0.01, "rev-vdW-DF2_prefactor_over_the_top_at_300_°C_per_s": "1.0e+12", "log10_rate_constant_per_s": {"rev-vdW-DF2": [8.0, 8.7, 9.2], "r²SCAN+rVV10": [8.1, 8.8, 9.3], "optB88-vdW": [8.6, 9.2, 9.6], "RPBE": [7.4, 8.2, 8.7], "range": [1.2, 1.0, 0.9], "range_without_RPBE": [0.6, 0.5, 0.4]}}, "backward": {"rev-vdW-DF2_zero_point_change_to_the_top_eV": -0.03, "rev-vdW-DF2_prefactor_over_the_top_at_300_°C_per_s": "8.3e+12", "log10_rate_constant_per_s": {"rev-vdW-DF2": [2.9, 4.7, 5.9], "r²SCAN+rVV10": [2.0, 4.0, 5.3], "optB88-vdW": [3.5, 5.2, 6.4], "RPBE": [3.8, 5.4, 6.6], "range": [1.8, 1.4, 1.3], "range_without_RPBE": [1.5, 1.2, 1.1]}}}, "in_rev-vdW-DF2": {"apart": {"acac*": "C to 1 Ir (×2); O to 1 Ir (×2)", "HCOOH*": "O to 1 Ir", "Hacac*": "C to 1 Ir (×3); O to 1 Ir", "HCOO*": "O to 1 Ir (×2)"}, "along_the_path": {"before": {"eV_against_the_top_on_the_structures_mesh": -0.29, "parting_O18–H19_Å": 1.04, "forming_O6–H19_Å": 1.52, "bonded": "C to 1 Ir (×2); O to 1 Ir (×3)"}, "top": {"eV_against_the_top_on_the_structures_mesh": 0.0, "parting_O18–H19_Å": 1.62, "forming_O6–H19_Å": 1.01, "bonded": "C to 1 Ir (×2); O to 1 Ir (×3)"}, "after": {"eV_against_the_top_on_the_structures_mesh": -0.68, "parting_O18–H19_Å": 1.74, "forming_O6–H19_Å": 0.99, "bonded": "C to 1 Ir (×2); O to 1 Ir (×3)"}}, "at_the_top": {"bonds_to_the_slab_Å": {"C5–Ir(s)": [2.08], "O6–Ir(s)": [2.31], "C7–Ir(s)": [2.14], "O14–Ir(s)": [2.1], "O15–Ir(s)": [2.06]}, "own_bonds_Å": {"C1–C5": 1.5, "C5–O6": 1.43, "C5–C7": 1.47, "C7–C9": 1.46, "C9–C10": 1.5, "C9–O14": 1.26, "O15–C16": 1.28, "C16–O18": 1.25}, "bader_charge_e": -0.68, "bader_charges_e": {"C1": 0.04, "C5": 0.37, "O6": -1.05, "C7": -0.13, "C9": 0.83, "C10": 0.01, "O14": -1.07, "O15": -1.08, "C16": 1.59, "O18": -1.17}, "work_function_eV": {"clean": 5.53, "with_it": 4.6}, "d_band_centre_of_the_bonded_atoms_when_clean_eV": -1.9, "largest_move_of_a_slab_atom_Å": 0.07, "wavenumbers_cm-1": "59i 48 50 86 100 113 125 129 177 201 227 238 241 259 291 298 359 375 422 512 532 572 627 724 751 778 881 899 948 966 977 995 1010 1088 1159 1188 1275 1285 1327 1329 1344 1358 1401 1410 1416 1422 1500 1523 2899 2918 2939 2990 2999 3011 3035 3040 3065", "structure_Å": "C1 0.00 0.00 2.33; H2 0.12 0.22 3.40; H3 0.19 -1.07 2.15; H4 0.75 0.58 1.77; C5 -1.38 0.39 1.88; O6 -1.55 1.81 1.97; C7 -2.59 -0.41 2.13; H8 -3.46 0.16 2.48; C9 -2.51 -1.76 2.67; C10 -3.23 -2.06 3.95; H11 -2.99 -3.07 4.30; H12 -4.31 -2.00 3.76; H13 -3.00 -1.32 4.72; O14 -1.90 -2.71 2.11; O15 -3.38 5.24 2.11; C16 -3.58 4.27 2.92; H17 -3.71 4.60 3.97; O18 -3.65 3.05 2.66; H19 -2.34 2.09 2.53; Ir(s) -2.15 -0.23 0.04; Ir(s) -2.66 2.45 0.04; Ir(s) -1.59 -2.91 0.05; Ir(s) -3.24 5.14 0.06"}}, "notes": ["Whatever has over nine atoms other than H is in a wider cell than the rest. Each energy is taken against its own cell's clean slab."], "run_times": ["a search for a fragment's poses with the learned potential PET-MAD (134 atoms): 1,079 s on 16 vCPUs (AMD EPYC).", "a search for a step's saddles with the learned potential PET-MAD (139 atoms): 3,000 s on 16 vCPUs (AMD EPYC).", "rev-vdW-DF2 search for a saddle and its ends in our DFT code, with the learned potential PET-MAD choosing the steps (139 atoms): 2,282 s on 16 vCPUs (AMD EPYC).", "rev-vdW-DF2 relaxation of a slab in our DFT code (120 atoms): 117 s on 16 vCPUs (AMD EPYC).", "rev-vdW-DF2 single point on a slab in our DFT code, with a search for lower electronic states, 3 runs (120 to 139 atoms): 104 to 699 s each on 16 vCPUs (AMD EPYC).", "r²SCAN+rVV10 single point on a slab in our DFT code, with a search for lower electronic states, 2 runs (120 to 139 atoms): 311 to 339 s each on 16 vCPUs (AMD EPYC, Intel Xeon).", "optB88-vdW single point on a slab in our DFT code, with a search for lower electronic states, 2 runs (120 to 139 atoms): 120 to 148 s each on 16 vCPUs (AMD EPYC).", "RPBE single point on a slab in our DFT code, with a search for lower electronic states, 2 runs (120 to 139 atoms): 76 to 201 s each on 16 vCPUs (AMD EPYC, Intel Xeon).", "searches for saddles and their ends with a learned potential, and not DFT (139 atoms): 44 s on one shared H100.", "rev-vdW-DF2 force constants of an adsorbate by finite differences in our DFT code, 4 runs (139 atoms): 1,736 to 2,700 s each on 16 vCPUs (AMD EPYC, Intel Xeon)."]}